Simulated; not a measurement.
{"formula": "Sr4MgZn3", "space_group": "Pmm2", "property": "Bader charges", "method": {"name": "r²SCAN, with Bader's analysis of the density", "program": "our DFT code", "known_error": "In our tests on over 100 crystals, our DFT code's and VASP's mean charges of an element differed by 0.01 e in the median, and by about 0.3 e at most, in perchlorates, where our DFT code's match a calculation with all the electrons."}, "notes": ["Sites are numbered by element in the order of the structure's list, and are given only where an element's atoms differ by 0.05 e or more.", "A Bader charge is not an oxidation state: in a salt it's usually smaller, and in an alloy it also counts how the atoms share the space.", "Our own script averages the atoms' charges, and gives any maximum of the density on a bond between two like atoms of a non-metal or metalloid to those atoms.", "Electrons between the atoms, as in an electride, count as an atom's unless the density has a maximum there."], "caution": "The crystal's structure or ground state is in some doubt; see the notes after the results.", "values": {"mean_charges_e": {"Sr": 1.21, "Mg": -0.32, "Zn": -1.51}, "charges_of_unlike_sites_e": {"Sr1": 1.22, "Sr2": 1.22, "Sr3": 1.23, "Sr4": 1.18, "Zn1": -1.24, "Zn2": -2.08, "Zn3": -1.22}, "mean_basin_volumes_Å3": {"Sr": 25.6, "Mg": 36.2, "Zn": 42.8}}, "structure": {"cell": {"a": 4.717, "b": 4.718, "c": 11.994}, "sites": [["Sr", "1a", 0, 0, 0], ["Sr", "1b", 0, 0.5, 0.4749], ["Sr", "1c", 0.5, 0, 0.2729], ["Sr", "1d", 0.5, 0.5, 0.7852], ["Mg", "1a", 0, 0, 0.6884], ["Zn", "1b", 0, 0.5, 0.1854], ["Zn", "1c", 0.5, 0, 0.5646], ["Zn", "1d", 0.5, 0.5, 0.085]], "relaxed_in": "r²SCAN", "starting_structure": "a calculated one from the Alexandria database"}, "ground_state": {"method": "r²SCAN", "program": "our DFT code", "energy_above_hull_meV_per_atom": 37, "magnetic_order": "none"}, "notes_on_the_results": {"notes": ["The remaining notes are on the crystal's structure and ground state.", "No moments are counted, by the atomic spheres and the net moment, but the run that gives the ground state's energy is spin-polarised, which the real crystal may not be. Its spin density's absolute value adds up to 0.09 μB per atom. Other results here may be for a state without spin."]}, "run_times": {"this_property": ["Our DFT code, r²SCAN single point with Bader charges (8 atoms, 336 k-points, spin-polarised): 2.2 min on 16 vCPUs (AMD EPYC)."]}}